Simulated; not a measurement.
{"formula": "La3Pt2", "space_group": "R-3", "property": "orbital make-up of the electronic states", "method": {"name": "r²SCAN, with Löwdin's projections of the states", "program": "our DFT code", "known_error": "In our tests on 61 crystals, our DFT code and VASP agreed within 0.05 eV on a centre and 1 point on a share nine times in ten, but another choice of orbitals often changes a share by 10 to 60% of itself, and typically moves a centre by 0.1 eV, or by 0.3 for an early metal's d and 0.7 for a metal's p."}, "notes": ["Our DFT code projects the states on free atoms' orbitals, made orthogonal by Löwdin's method, and our own script averages over energy, so counts and shares are approximate.", "A shell's centre is the mean energy of the middle 80% of its filled states, over all its element's atoms, and its marks are the means around their 10% and 90% points. Its count includes its share of the bonds, so a formally empty shell has one too.", "Energies are from the Fermi level, and states are counted down to −12 eV, or −17 for La 5d. A shell may have gaps between its marks, so its centre is a mean and needn't be a level. Weight in a distant band can pull a mark far out, and the centre too.", "Densities of states are of both spins, and are converged to about 5%, except beside narrow peaks and in dips. Those at the Fermi level are averaged over about 0.1 eV, so beside a steep edge they take in its tail.", "The rest of the states lies in shells that aren't named, such as most elements' outer s, or in no orbital, as between the atoms. Most metals' empty p shells aren't projected on, so their neighbours' counts and shares take in part of that weight.", "The d shell of La is wide enough to take in part of the neighbours' states, so its weight in the filled states and at the Fermi level can be too high.", "The f shell of La is empty in the free atom, so its count is mixed in from other states, and its weight in the filled states and at the Fermi level depends much on the projection.", "These states are calculated without spin–orbit coupling, which would split Pt 5d."], "values": {"filled_shells": {"La 5d": {"electrons_per_atom": 2.1, "centre_eV": -2.19, "lower_mark_eV": -4.4, "upper_mark_eV": -0.2}, "La 4f": {"electrons_per_atom": 0.2, "centre_eV": -2.23, "lower_mark_eV": -4.0, "upper_mark_eV": -0.2}, "Pt 5d": {"electrons_per_atom": 8.9, "centre_eV": -3.55, "lower_mark_eV": -4.2, "upper_mark_eV": -2.8}}, "states_at_the_fermi_level_per_eV_per_atom": 0.89, "mean_states_per_eV_per_atom_in_ranges_from_the_fermi_level": {"−1.5 to 0 eV": 0.67, "−0.3 to 0 eV": 0.93, "0 to 0.3 eV": 0.92, "0 to 1.5 eV": 1.31}, "shares_at_the_fermi_level_percent": {"La 5d": 71, "La 4f": 8, "Pt 5d": 5, "the rest": 16}, "states_at_the_fermi_level_per_eV_per_atom_of_its_element": {"La 5d": 1.05, "La 4f": 0.11, "Pt 5d": 0.12}}, "structure": {"cell": {"a": 9.126, "c": 17.44}, "sites": [["La", "3a", 0, 0, 0], ["La", "6c", 0, 0, 0.1988], ["La", "18f", 0.0143, 0.2627, 0.5913], ["Pt", "18f", 0.0171, 0.6141, 0.5716]], "relaxed_in": "r²SCAN", "starting_structure": "a calculated one from the Materials Project"}, "ground_state": {"method": "r²SCAN", "program": "our DFT code", "energy_above_hull_meV_per_atom": 11, "magnetic_order": "none"}, "notes_on_the_results": {"notes": ["Within 1.5 eV of the Fermi level the density of states, per eV and atom and averaged over about 0.1 eV, is highest (1.80) at +1.30 eV. Within 1.5 eV of the Fermi level it is lowest (0.17) at the lower end of that range."]}, "run_times": {"this_property": ["Our DFT code, r²SCAN single point with density of states (15 atoms, 5×5×5 k-mesh, 9×9×9 k-mesh for the density of states): 46 s on 16 vCPUs (AMD EPYC)."]}}